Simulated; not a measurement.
{"material": "HfO2 with S on 1.56% of the anion sites, stress-free", "wanted": "its permittivity, stiffness and piezoelectric constants", "series": ["Fluorite oxides with 1 S on anion sites, in a cell of 32 formula units, stress-free: the host changes", "HfO2 with n S on anion sites, in a cell of 32 formula units, stress-free: the number n changes"], "method": "Plane-wave PAW DFT in our DFT code, at 0 K, in a neutral periodic cell of 32 formula units, Hf32O63S, with a smooth cutoff centred at 570 eV (510 in HSE06). Structures were searched with the learned potential PET-MAD, and relaxed on the forces of r²SCAN+rVV10. Vacancies and guest anions are on the lowest sites that a search of each stress-free phase found. The search for the tetragonal phase leans against forms in which Hf and Zr lose their eighth bond, so such a form can lie lower. The cell's edges are relaxed and its angles held, but for the monoclinic one. Values in r²SCAN, PBEsol, LDA and HSE06 are each relaxed again in that functional, on its own lattice. Gaps are between the last filled and the first empty level on four k-points that include Γ, after a search for lower electronic states. Optical permittivities and Born charges are by perturbation theory, on k-points that our DFT code refines. The ions' harmonic response, the stiffness and the Berry phases are by finite differences on the k-point (¼, ¼, ¼), and in HSE06 on those four points.", "definitions": "Permittivities are relative and at fixed strain, stiffnesses are at fixed field, and piezoelectric constants are the proper ones. All are those of one domain, with no part from moving walls, hopping defects or a change of phase. Axes 1, 2 and 3 are x, y and z, which lie along or near each cell's a, b and c. In the polar phase a is the long axis, and c points along the polarisation as counted from the fluorite structure. The tetragonal phase has a cell like the fluorite's, and its fourfold axis is that of its largest shift, which is usually a. d33f is along c, with the plane across it clamped. A mean is a third of the trace. The effective polar frequency is that at which one vibration with all the Born charges' strength would give the ions' part of the permittivity. The shifts are means along axis 3, for a field or a strain along it, and linearity is tested only there. Coordinations are Hoppe's effective ones.", "known_errors": ["Mean errors of r²SCAN+rVV10 against measurements at room temperature, with marks that were set beforehand: monoclinic and polar fluorites' static permittivity, 17% on 4 values (mark 25%); bulk yttria-stabilised zirconia's static permittivity, 21% on 4 values (mark 20%) and 44% on 1 change with doping, which misses; doped tetragonal and cubic films' static permittivity, 41% on 6 values (mark 25%), which misses; yttria-stabilised zirconia's optical permittivity, 9% on 1 value (mark 10%).", "For HfO2 and its alloys alone, the sizes were off by these amounts: static permittivity −31 to +145% (8 values).", "For ZrO2 and its alloys alone, the sizes were off by these amounts: static permittivity −11 to +27% (6 values); optical permittivity +9% (1 value).", "Laboratories differ by up to about half on these permittivities. Stiffnesses, piezoelectric constants, strained films and uncompensated vacancies weren't checked against measurements.", "Against denser k-meshes, in one or two doped cells, the semilocal permittivities, stiffnesses and e33 moved by 0.2% at most, and the shears' e by under 2%, but the one k-point splits tetragonal HfO2's two equal principal values by up to 6%.", "In 16 polar cells VASP, along our DFT code's patterns of shifts, differed on average by 2.9% in the ions' part of ε33, 3.7% in e33 and 0.6% in C33.", "In 3 doped hafnias, the standard deviation between two or three quasi-random arrangements was 0 to 2% in the monoclinic phase's mean static permittivity, 1 to 5% in the polar one's, 18 to 39% in the tetragonal one's and 7 to 43% in e33.", "In 5 doped zirconias, the standard deviation between two or three quasi-random arrangements was 0 to 1% in the monoclinic phase's mean static permittivity, 1 to 10% in the polar one's, 2 to 7% in the tetragonal one's and 3 to 32% in e33."], "doubts": ["Some of these results are doubtful; see the notes after them."], "phases": {"polar orthorhombic (Pca2₁)": {"mean_static_permittivity": {"r²SCAN+rVV10": 21.4, "r²SCAN": 22.2, "PBEsol": 22.8, "LDA": 21.5, "HSE06": 21.3}, "static_permittivity_11_22_33": {"r²SCAN+rVV10": [19.2, 23.2, 21.8], "r²SCAN": [19.8, 24.2, 22.6], "PBEsol": [20.4, 25.2, 22.6], "LDA": [19.4, 23.8, 21.2], "HSE06": [18.9, 23.1, 22.0]}, "mean_optical_permittivity": {"r²SCAN+rVV10": 4.83, "r²SCAN": 4.8, "PBEsol": 5.25, "LDA": 5.27, "HSE06": 4.51}, "e33_C_per_m2": {"r²SCAN+rVV10": -1.49, "r²SCAN": -1.39, "PBEsol": -1.42, "LDA": -1.54, "HSE06": -1.43}, "e31_C_per_m2": {"r²SCAN+rVV10": -1.54, "r²SCAN": -1.81, "PBEsol": -1.5, "LDA": -1.24, "HSE06": -1.85}, "e32_C_per_m2": {"r²SCAN+rVV10": -1.47, "r²SCAN": -1.51, "PBEsol": -1.42, "LDA": -1.36, "HSE06": -1.46}, "e15_C_per_m2": {"r²SCAN+rVV10": -0.23, "r²SCAN": -0.29, "PBEsol": -0.23, "LDA": -0.16, "HSE06": -0.31}, "e24_C_per_m2": {"r²SCAN+rVV10": 0.66, "r²SCAN": 0.66, "PBEsol": 0.7, "LDA": 0.72, "HSE06": 0.57}, "d33_pm_per_V": {"r²SCAN+rVV10": -2.5, "r²SCAN": -2.0, "PBEsol": -2.4, "LDA": -2.9, "HSE06": -2.1}, "d31_pm_per_V": {"r²SCAN+rVV10": -2.3, "r²SCAN": -3.5, "PBEsol": -2.4, "LDA": -1.3, "HSE06": -3.7}, "d32_pm_per_V": {"r²SCAN+rVV10": -1.9, "r²SCAN": -1.8, "PBEsol": -1.9, "LDA": -1.8, "HSE06": -1.6}, "d15_pm_per_V": {"r²SCAN+rVV10": -2.4, "r²SCAN": -3.2, "PBEsol": -2.5, "LDA": -1.6, "HSE06": -3.4}, "d24_pm_per_V": {"r²SCAN+rVV10": 6.9, "r²SCAN": 7.1, "PBEsol": 8.0, "LDA": 7.8, "HSE06": 5.9}, "d33f_pm_per_V": {"r²SCAN+rVV10": -3.83, "r²SCAN": -3.55, "PBEsol": -3.81, "LDA": -3.99, "HSE06": -3.61}, "C11_C22_C33_GPa": {"r²SCAN+rVV10": [406, 404, 389], "r²SCAN": [382, 402, 391], "PBEsol": [387, 385, 372], "LDA": [424, 404, 385], "HSE06": [375, 408, 395]}, "C23_C13_C12_GPa": {"r²SCAN+rVV10": [132, 116, 160], "r²SCAN": [130, 107, 148], "PBEsol": [129, 115, 155], "LDA": [139, 132, 175], "HSE06": [129, 103, 144]}, "C44_C55_C66_GPa": {"r²SCAN+rVV10": [95, 99, 138], "r²SCAN": [93, 92, 133], "PBEsol": [88, 92, 130], "LDA": [93, 101, 140], "HSE06": [96, 91, 132]}, "Hill_bulk_and_shear_moduli_GPa": {"r²SCAN+rVV10": [224, 117], "r²SCAN": [216, 114], "PBEsol": [215, 110], "LDA": [233, 116], "HSE06": [214, 115]}, "gap_eV": {"r²SCAN+rVV10": 4.06, "r²SCAN": 4.06, "PBEsol": 3.53, "LDA": 3.46, "HSE06": 5.01}, "lattice_constants_A": {"r²SCAN+rVV10": [5.248, 5.037, 5.051], "r²SCAN": [5.264, 5.049, 5.068], "PBEsol": [5.245, 5.036, 5.048], "LDA": [5.199, 4.996, 5.003], "HSE06": [5.262, 5.054, 5.07]}, "what_explains_them_in_r²SCAN+rVV10": {"volume_per_cation_site_A3": 33.38, "density_g_per_cm3": 10.497, "by_element": {"Hf": {"coordination": 6.7, "bond_A": 2.137, "bader_charge_e": 2.72, "mean_born_charge_e": 5.21, "shift_against_O_pm_per_MV_per_cm": 0.68, "shift_against_O_pm_per_percent_of_strain": -1.03}, "O": {"coordination": 3.4, "bond_A": 2.134, "bader_charge_e": -1.36, "mean_born_charge_e": -2.62}, "S": {"coordination": 3.2, "bond_A": 2.417, "bader_charge_e": -1.15, "mean_born_charge_e": -1.84, "shift_against_O_pm_per_MV_per_cm": -0.47, "shift_against_O_pm_per_percent_of_strain": 1.78}}, "largest_shear_stress_that_the_held_shape_leaves_GPa": 1.4, "anions'_mean_polar_shift_A": 0.3, "vacancies'_and_guest_anions'_sites": [{"what": "S", "bonded_sites": ["Hf", "Hf", "Hf"]}], "effective_polar_frequency_per_cm": 306, "ions'_part_of_the_permittivity_33": {"linear": 17.1, "between fields of ±1 MV/cm": 17.1}, "with_the_ions_clamped": {"e33_C_per_m2": 0.6, "C33_GPa": 443}, "ions'_part_of_e33_C_per_m2": {"linear": -2.09, "between strains of ±0.5%": -2.09}}}, "tetragonal (P4₂/nmc)": {"mean_static_permittivity": {"r²SCAN+rVV10": 57.6, "r²SCAN": 34.5, "PBEsol": 25.6, "LDA": 30.8}, "static_permittivity's_principal_values": {"r²SCAN+rVV10": [18.0, 39.3, 115.5], "r²SCAN": [14.8, 22.4, 66.3], "PBEsol": [17.0, 28.2, 31.6], "LDA": [19.6, 35.1, 37.7]}, "mean_optical_permittivity": {"r²SCAN+rVV10": 4.76, "r²SCAN": 4.6, "PBEsol": 5.1, "LDA": 5.24}, "gap_eV": {"r²SCAN+rVV10": 4.26, "r²SCAN": 4.3, "PBEsol": 3.69, "LDA": 3.6}, "lattice_constants_A": {"r²SCAN+rVV10": [5.239, 5.092, 5.083], "r²SCAN": [5.323, 5.128, 5.132], "PBEsol": [5.249, 5.108, 5.093], "LDA": [5.15, 5.046, 5.036]}, "share_of_Hf_and_Zr_with_eight_bonds_of_those_that_vacancies_allow": {"r²SCAN+rVV10": 0.5, "r²SCAN": 0.06, "PBEsol": 0.25, "LDA": 0.44}, "no_value": {"r²SCAN+rVV10": "It's unstable against some strain, so nothing that rests on its stiffness is given.", "HSE06": "It relaxed to a structure nearer to the monoclinic phase. It ended 1.19 Å rms from the pure monoclinic phase, with 96 atoms over 0.7 Å from its sites, and 50% of the way to another variant of it."}, "what_explains_them_in_r²SCAN+rVV10": {"volume_per_cation_site_A3": 33.9, "density_g_per_cm3": 10.336, "by_element": {"Hf": {"coordination": 6.3, "bond_A": 2.124, "bader_charge_e": 2.72, "mean_born_charge_e": 5.2, "shift_against_O_pm_per_MV_per_cm": 3.62}, "O": {"coordination": 3.2, "bond_A": 2.124, "bader_charge_e": -1.36, "mean_born_charge_e": -2.61}, "S": {"coordination": 3.9, "bond_A": 2.499, "bader_charge_e": -1.19, "mean_born_charge_e": -1.88, "shift_against_O_pm_per_MV_per_cm": -15.11}}, "largest_shear_stress_that_the_held_shape_leaves_GPa": 0.2, "anions'_mean_tetragonal_shift_along_a_b_c_A": [0.32, 0.0, 0.01], "vacancies'_and_guest_anions'_sites": [{"what": "S", "bonded_sites": ["Hf", "Hf", "Hf", "Hf"]}], "effective_polar_frequency_per_cm": 170, "ions'_part_of_the_permittivity_33": {"linear": 94.4, "between fields of ±1 MV/cm": 84.6}}}, "monoclinic (P2₁/c)": {"mean_static_permittivity": {"r²SCAN+rVV10": 17.9, "r²SCAN": 18.4, "PBEsol": 19.0, "LDA": 18.1, "HSE06": 17.6}, "static_permittivity's_principal_values": {"r²SCAN+rVV10": [14.8, 18.6, 20.5], "r²SCAN": [15.1, 19.0, 20.9], "PBEsol": [15.5, 19.6, 21.8], "LDA": [14.8, 18.7, 20.9], "HSE06": [14.8, 18.1, 19.9]}, "mean_optical_permittivity": {"r²SCAN+rVV10": 4.7, "r²SCAN": 4.66, "PBEsol": 5.08, "LDA": 5.12, "HSE06": 4.37}, "Hill_bulk_and_shear_moduli_GPa": {"r²SCAN+rVV10": [187, 105]}, "gap_eV": {"r²SCAN+rVV10": 3.88, "r²SCAN": 3.87, "PBEsol": 3.29, "LDA": 3.2, "HSE06": 4.8}, "lattice_constants_A": {"r²SCAN+rVV10": [5.229, 5.096, 5.219], "r²SCAN": [5.265, 5.119, 5.22], "PBEsol": [5.243, 5.102, 5.211], "LDA": [5.185, 5.053, 5.176], "HSE06": [5.274, 5.133, 5.213]}, "what_explains_them_in_r²SCAN+rVV10": {"angles_deg": [90.0, 90.0, 99.0], "volume_per_cation_site_A3": 34.33, "density_g_per_cm3": 10.204, "by_element": {"Hf": {"coordination": 6.7, "bond_A": 2.132, "bader_charge_e": 2.72, "mean_born_charge_e": 5.15, "shift_against_O_pm_per_MV_per_cm": 0.5}, "O": {"coordination": 3.4, "bond_A": 2.13, "bader_charge_e": -1.36, "mean_born_charge_e": -2.59}, "S": {"coordination": 3.2, "bond_A": 2.445, "bader_charge_e": -1.16, "mean_born_charge_e": -1.89, "shift_against_O_pm_per_MV_per_cm": 0.09}}, "largest_shear_stress_that_the_held_shape_leaves_GPa": 1.1, "vacancies'_and_guest_anions'_sites": [{"what": "S", "bonded_sites": ["Hf", "Hf", "Hf"]}], "effective_polar_frequency_per_cm": 339, "ions'_part_of_the_permittivity_33": {"linear": 13.8, "between fields of ±1 MV/cm": 13.9}}}}, "changes": {"from": "HfO2, stress-free", "the polar phase's mean static permittivity": {"r²SCAN+rVV10": 0.5, "r²SCAN": 0.6, "PBEsol": 0.5, "LDA": 0.4, "HSE06": 0.5, "methods_agree_on_the_sign": "yes"}, "the polar phase's e33, in C/m²": {"r²SCAN+rVV10": -0.09, "r²SCAN": -0.12, "PBEsol": -0.08, "LDA": -0.07, "HSE06": -0.13, "methods_agree_on_the_sign": "yes"}, "the polar phase's d33 with its plane clamped, in pm/V": {"r²SCAN+rVV10": -0.41, "r²SCAN": -0.45, "PBEsol": -0.39, "LDA": -0.35, "HSE06": -0.5, "methods_agree_on_the_sign": "yes"}, "the tetragonal phase's mean static permittivity": {"r²SCAN+rVV10": -22.0, "r²SCAN": -87.6, "PBEsol": -59.8, "LDA": -25.4, "methods_agree_on_the_sign": "yes"}, "the monoclinic phase's mean static permittivity": {"r²SCAN+rVV10": 0.6, "r²SCAN": 0.8, "PBEsol": 0.8, "LDA": 0.6, "HSE06": 0.6, "methods_agree_on_the_sign": "yes"}}, "r²SCAN+rVV10_structure_of_the_polar_phase": {"cell_A": [[10.496, 0.0, 0.0], [0.0, 10.073, 0.0], [0.0, 0.0, 10.102]], "fractional_positions": {"Hf": "0.9855 0.9913 0.9959; 0.9854 0.9923 0.4987; 0.0158 0.7590 0.7482; 0.0221 0.7547 0.2507; 0.9824 0.4896 0.0028; 0.9853 0.4933 0.5007; 0.0166 0.2591 0.7517; 0.0152 0.2560 0.2522; 0.7673 0.9935 0.7495; 0.7772 0.9611 0.2412; 0.7337 0.7543 0.9936; 0.7342 0.7570 0.5013; 0.7679 0.4906 0.7565; 0.7646 0.4879 0.2523; 0.7305 0.2549 0.0080; 0.7364 0.2677 0.5147; 0.4837 0.9928 0.9971; 0.4871 0.9949 0.4973; 0.5157 0.7613 0.7479; 0.5162 0.7577 0.2479; 0.4828 0.4940 0.9978; 0.4823 0.4942 0.5015; 0.5165 0.2605 0.7532; 0.4991 0.2703 0.2464; 0.2672 0.9929 0.7480; 0.2671 0.9918 0.2491; 0.2340 0.7599 0.9981; 0.2360 0.7626 0.5008; 0.2661 0.4924 0.7494; 0.2620 0.4940 0.2483; 0.2310 0.2589 0.9988; 0.2331 0.2596 0.5002", "O": "0.8671 0.8541 0.8713; 0.8832 0.8571 0.6229; 0.8746 0.8442 0.3759; 0.8889 0.8445 0.1189; 0.9341 0.5901 0.8214; 0.8166 0.5895 0.5707; 0.9357 0.5866 0.3158; 0.8133 0.5858 0.0667; 0.8672 0.3521 0.8803; 0.8840 0.3589 0.6315; 0.8707 0.3591 0.3842; 0.8816 0.3543 0.1288; 0.9382 0.0870 0.8135; 0.8187 0.0934 0.5687; 0.9438 0.0767 0.3121; 0.8152 0.0768 0.0531; 0.6165 0.8960 0.8720; 0.6346 0.8968 0.6229; 0.6212 0.8941 0.3721; 0.6349 0.8912 0.1203; 0.6832 0.6617 0.8150; 0.5652 0.6638 0.5661; 0.6859 0.6616 0.3155; 0.5638 0.6637 0.0637; 0.6188 0.3956 0.8785; 0.6311 0.4013 0.6313; 0.6138 0.3993 0.3801; 0.6239 0.4038 0.1263; 0.6858 0.1637 0.8168; 0.5683 0.1637 0.5698; 0.5551 0.1686 0.0561; 0.3667 0.8562 0.8731; 0.3847 0.8582 0.6230; 0.3703 0.8568 0.3737; 0.3844 0.8576 0.1239; 0.4346 0.5907 0.8159; 0.3153 0.5916 0.5693; 0.4336 0.5897 0.3167; 0.3157 0.5923 0.0686; 0.3664 0.3562 0.8736; 0.3832 0.3553 0.6240; 0.3626 0.3604 0.3743; 0.3746 0.3596 0.1204; 0.4341 0.0891 0.8154; 0.3173 0.0902 0.5663; 0.4340 0.0939 0.3181; 0.3140 0.0901 0.0673; 0.1176 0.8942 0.8727; 0.1338 0.8970 0.6243; 0.1219 0.8951 0.3752; 0.1346 0.8941 0.1241; 0.1838 0.6613 0.8175; 0.0667 0.6641 0.5672; 0.1862 0.6617 0.3211; 0.0692 0.6574 0.0703; 0.1165 0.3958 0.8755; 0.1330 0.3960 0.6254; 0.1166 0.3954 0.3752; 0.1298 0.3934 0.1261; 0.1847 0.1617 0.8172; 0.0662 0.1628 0.5667; 0.1860 0.1630 0.3169; 0.0638 0.1616 0.0669", "S": "0.7042 0.1754 0.2895"}}, "notes_on_the_results": {"doubts": ["In every method the tetragonal cell has distorted with the cell's own period, and only 6 to 50% of the Hf and Zr that could have eight bonds keep them. That can halve its permittivity.", "In r²SCAN+rVV10 the tetragonal cell would deform if it were wholly free, so its permittivity is only that of a held cell. The other methods weren't tested for that.", "The methods disagree widely on the tetragonal phase's mean static permittivity: from 25.6 to 57.6."]}, "run_times": ["one phase's search with PET-MAD, and its r²SCAN+rVV10 relaxations in our DFT code, 6 runs (96 atoms): 332 to 3,452 s each on 8 vCPUs (Intel Xeon).", "r²SCAN+rVV10 relaxations and responses to fields and strains, for 3 phases, in our DFT code (96 atoms): 7,185 s on 16 vCPUs (Intel Xeon).", "the phases relaxed again in r²SCAN, in our DFT code, with steps from PET-MAD (96 atoms): 811 s on 8 vCPUs (Intel Xeon).", "r²SCAN relaxations and responses to fields and strains, for 3 phases, in our DFT code (96 atoms): 2,276 s on 16 vCPUs (Intel Xeon).", "the phases relaxed again in PBEsol, in our DFT code, with steps from PET-MAD (96 atoms): 252 s on 8 vCPUs (AMD EPYC).", "PBEsol relaxations and responses to fields and strains, for 3 phases, in our DFT code (96 atoms): 1,917 s on 16 vCPUs (Intel Xeon).", "the phases relaxed again in LDA, in our DFT code, with steps from PET-MAD (96 atoms): 159 s on 8 vCPUs (Intel Xeon).", "LDA relaxations and responses to fields and strains, for 3 phases, in our DFT code (96 atoms): 3,631 s on 16 vCPUs (Intel Xeon).", "HSE06 relaxations and responses to fields and strains, for 3 phases, in our DFT code (96 atoms): 541 s on one H100."]}